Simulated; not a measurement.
{"formula": "K2PtH6", "space_group": "Fm-3m", "property": "electronic permittivity and Born charges", "method": {"name": "HSE06 perturbation theory, with the ions held, on the structure from r²SCAN", "program": "dft", "known_error": "In our tests of HSE06 on 19 crystals without moments, the electronic permittivity was typically 2% from the measured one, and at worst 35% too low."}, "notes": ["The indices and the reflectance, at normal incidence, hold well below the gap and above the vibrations, and the polarisability is by Clausius and Mossotti's relation.", "Tensors have x along a and y in the plane of a and b, and a Born tensor is that of the atom at its site's listed position, with a row for each direction of the field.", "The structure's stability wasn't tested in HSE06.", "The values leave out spin–orbit coupling.", "The remaining notes are on the crystal's structure and ground state.", "The gap in r²SCAN is typically 20 to 30% too narrow, by our tests.", "With spin–orbit coupling a gap in r²SCAN is usually too narrow, so it needn't be nearer the real one than the gap without."], "structure": {"cell": {"a": 8.114}, "sites": [["K", "8c", 0.25, 0.25, 0.25], ["Pt", "4a", 0, 0, 0], ["H", "24e", 0.2021, 0, 0]], "relaxed_in": "r²SCAN", "starting_structure": "a calculated one from the Materials Project"}, "values": {"electronic_permittivity": 2.65, "refractive_index": 1.63, "principal_refractive_indices": [1.629, 1.629, 1.629], "birefringence": 0.0, "reflectance_below_the_gap": 0.057, "electronic_polarisability_Å3_per_formula_unit": 11.3, "electronic_permittivity_tensor": [[2.65, 0, 0], [0, 2.65, 0], [0, 0, 2.65]], "born_charges_e": [{"site": "K", "mean": 1.08}, {"site": "Pt", "mean": -0.39}, {"site": "H", "mean": -0.29, "tensor": [[-1.01, 0, 0], [0, 0.06, 0], [0, 0, 0.06]]}]}, "ground_state": {"method": "r²SCAN", "program": "dft", "energy_above_hull_meV_per_atom": 0, "magnetic_order": "none"}, "run_times": {"this_property": ["HSE06 single point (9 atoms, 16 k-points): 6 s on 16 vCPUs (AMD EPYC).", "HSE06 DFPT permittivity and Born charges with their ground state (9 atoms, 16 k-points, 32-point k-mesh for the field's response in a reduced basis, 384-point k-mesh for the sum of the electric susceptibility, 3×3×3 k-mesh for the exact exchange in that response): 2.6 min on 16 vCPUs (AMD EPYC).", "Together these used 44 vCPU-minutes."]}}